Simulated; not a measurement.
{"formula": "Ni3Ir", "space_group": "Pnma", "property": "Mössbauer parameters", "of": {"nucleus": "193Ir"}, "method": {"name": "r²SCAN", "program": "dft", "known_error": "These runs use the DFT code's usual PAW data, as the ground state did."}, "notes": ["The hyperfine field rests on the calculated magnetic order, leaves out its orbital and dipolar parts, which can be as large, and isn't given as a value. It has hardly been tested at this nucleus, and may be several times off.", "Spin–orbit coupling is left out, which can move the gradients at and beside Ir. In our tests it moved some heavy elements' by next to nothing, and Bi's in Bi₂Se₃ by over half.", "The gradients are those of the magnetic state, whose order, uneven filling of the orbitals or slight distortion can give a site a gradient or an asymmetry that the structure's symmetry forbids.", "The remaining notes are on the crystal's structure and ground state.", "r²SCAN can give a metal moments that are too large, or that the real one lacks, and can choose the wrong order."], "caution": "The crystal's structure or ground state is in some doubt; see the notes after the results.", "values": {"sites": {"Ir": {"isomer_shift_mm_per_s": 1.03, "quadrupole_splitting_mm_per_s": -0.35, "Vzz_1e21_V_per_m2": -2.25, "asymmetry": 0.34, "Vzz_axis": "along b", "contact_hyperfine_field_T": null}}}, "structure": {"cell": {"a": 4.449, "b": 8.299, "c": 5.061}, "sites": [["Ni", "4c", 0.082, 0.25, 0.1303], ["Ni", "8d", 0.252, 0.5021, 0.8771], ["Ir", "4c", 0.078, 0.25, 0.6234]], "relaxed_in": "r²SCAN", "starting_structure": "a calculated one from the Alexandria database"}, "ground_state": {"method": "r²SCAN", "program": "dft", "energy_above_hull_meV_per_atom": 15, "magnetic_order": "ferromagnetic"}, "notes_on_the_results": {"notes": ["The parameters are for atoms at rest. Velocities are for the γ ray of 73 keV. The splitting has the sign of eQVzz, for the ground level's tabulated quadrupole moment Q of +751 mb (Stone, IAEA, INDC(NDS)-0833, 2021).", "At Ir the calculation gives a contact hyperfine field of −42.8 T, counted as positive along the crystal's net spin moment.", "By Löwdin's projections in the DFT code, Ir's d orbitals hold 8.03 electrons, and dxy + dx²−y² − (dxz + dyz)/2 − dz² is −0.15, with z along the axis of Vzz. These counts move charge from anions to cations, so they compare only between sites with like neighbours, and to about 0.03 electron. A positive imbalance makes Vzz more positive, but uneven p orbitals, which aren't counted, often outweigh it.", "The isomer shift is against Ir metal, from the density at the nucleus by a straight line that is fitted to the measured shifts of 7 sites. So few sites make the known error itself unsure, and five of them are complex ions, which we calculated in salts of our own choice.", "The remaining notes are on the crystal's structure and ground state.", "Learned potentials relaxed some other structures of this formula and put them higher, and DFT didn't calculate them, so one may still be lower."]}, "run_times": {"this_property": ["r²SCAN single point with electric field gradients (16 atoms, 980 k-points, spin-polarised): 82 s on 16 vCPUs (Intel Xeon).", "r²SCAN single point with electric field gradients on a coarser k-mesh as a check (16 atoms, 448 k-points, spin-polarised): 59 s on 16 vCPUs (Intel Xeon).", "r²SCAN single point (16 atoms, 448 k-points, spin-polarised): 1.8 min on 16 vCPUs (AMD EPYC).", "Together these used 66 vCPU-minutes."]}}